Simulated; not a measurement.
{"formula": "HgSbAs", "space_group": "R3m", "property": "surface energy and work function", "of": {"face": "(1 0 -1 7)", "terminations": ["Hg, with As at 1.13 Å beneath it as cut", "Sb, with As at 0.41 Å beneath it as cut"]}, "method": {"name": "r²SCAN+rVV10 on a slab", "program": "dft"}, "notes": ["The cut breaks 12.6 Hg–Sb (3.53 Å), 2.5 Hg–As (3.31 Å) and 2.5 Sb–As (2.68 Å) bonds per nm², for the two new faces together.", "The slab's two sides differ, so its energy and stress are their means, and any pair of numbers is in the order of the terminations.", "The slab is bare and stoichiometric. A learned potential (PET-OMat) chose its cut and starting positions, from which r²SCAN+rVV10 relaxed it, with its middle held.", "The values leave out spin–orbit coupling."], "caution": "Some of these results are doubtful; see the notes after them.", "values": {"mean_surface_energy_J_per_m2": null, "work_function_eV": null}, "structure": {"cell": {"a": 3.864, "c": 19.985}, "sites": [["Hg", "3a", 0, 0, 0], ["Sb", "3a", 0, 0, 0.4699], ["As", "3a", 0, 0, 0.2113]], "relaxed_in": "r²SCAN+rVV10", "starting_structure": "a calculated one from the Alexandria database", "slab": {"atoms": 21, "thickness_A": 15.2, "surface_cell": {"a": 3.86, "b": 10.44, "gamma": 100.7}}}, "ground_state": {"method": "r²SCAN+rVV10", "program": "dft", "energy_above_hull_meV_per_atom": 75, "magnetic_order": "none"}, "notes_on_the_results": {"notes": ["More than 3.5 Å below the face, neighbouring atoms move 0.8 Å against each other as the slab relaxes, so it may no longer be a piece of this crystal. So its figures are unreliable, and none is given as a value.", "The remaining notes are on the crystal's structure and ground state.", "The crystal's strongest bonds, judged by their lengths, formed layers before its relaxation, and now form a three-dimensional network."], "on_the_method": {"known_error": "None applies, since it gives no value."}}, "run_times": {"this_property": ["The learned potential PET-OMat, first guess at the structure, which DFT may not use (3 atoms): 19 s on 4 vCPUs (AMD EPYC).", "The learned potential PET-OMat, screening and relaxations of candidate slabs, 3 runs (at most 112 atoms): from 52 s (1 face) to 2.3 min (12 faces) on 16 vCPUs (AMD EPYC), summing to 4.3 min.", "r²SCAN+rVV10 relaxation in a fixed cell, 2 runs (6 atoms, 100 k-points, cell with vacuum): 22 s (6 steps) and 22 s (5 steps) on 4 vCPUs (AMD EPYC).", "r²SCAN+rVV10 relaxation in a fixed cell, 4 runs (cell with vacuum): from 3.7 min (21 atoms, 40 k-points, 14 steps) to 4.3 min (21 atoms, 40 k-points, 16 steps) on 16 vCPUs (AMD EPYC), summing to 16 min.", "r²SCAN+rVV10 single point, 4 runs: from 14 s (6 atoms, 196 k-points, cell with vacuum) to 85 s (3 atoms, 2,520 k-points) on 4 vCPUs (AMD EPYC), summing to 2.5 min.", "r²SCAN+rVV10 single point, 5 runs: from 26 s (3 atoms, 2,660 k-points) to 95 s (21 atoms, 84 k-points, cell with vacuum) on 16 vCPUs (AMD EPYC), summing to 6.6 min.", "r²SCAN+rVV10 single point with band energies, 2 runs (6 atoms, 196 k-points, bands at 16 k-points, cell with vacuum): 21 s each on 4 vCPUs (AMD EPYC).", "Together these used 7.4 vCPU-hours.", "These runs were for 6 cuts of its faces together."]}}